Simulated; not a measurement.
{"material": "amorphous SiO₂/largely crystalline HfO₂ with an oxide layer of 50% Al and 50% Ta", "family": "dipole layers between amorphous silica and largely crystalline hafnia", "design": {"dopant": "Ta", "codopant": "Al", "share": 50}, "added_cations_1e14_per_cm2": {"Al": 3.63, "Ta": 3.63}, "method": "Learned potentials made this structure. NEP89 quenched the two films, and PET-MAD relaxed them, and then, with every mass set to 25 u, melted the middle of the stack at 5000 K, held it at 3200 K for 4.5 ps, cooled it to 1400 K in 9 ps and then to 100 K, and relaxed it. r²SCAN at 500 eV (PAW, Γ point, dipole correction) then relaxed it for up to 12 steps, towards 0.12 eV/Å. Atoms tagged 0 stayed where the potentials put them, and those tagged 2 moved as one body. The undoped stacks' and crystalline oxides' values were calculated beforehand in the DFT code, with the same PAW files. A threshold shift is the vacuum step of a blank, which is the same stack with a layer of HfO₂, less this stack's.", "check_against_measurements": "This method missed its check: for six elements, differences between mean shifts were 0.32 V off, where 0.25 was allowed and predicting no change gives 0.44. That supports a large change's direction, and not its size. The other quantities are unchecked. Measured with Al alone, in other stacks: +40 mV for each 10¹⁴/cm² (Suarez-Segovia et al., IEEE Electron Device Letters), and +0.12 V for 0.56 nm of its oxide (Zheng et al., IEEE Transactions on Electron Devices, 2022).", "limits": "There is no silicon channel, gate metal or fixed charge, and the layer was put at the interface by hand. The potentials have no explicit long-range electrostatics. PET-MAD's energies favour large dipoles more than r²SCAN's do, so it probably exaggerates differences between layers. The slab's free faces can set its gap. The melt's height is fixed by an assumed volume for each oxide, which the added thickness mostly repeats.", "note": "This is one small glass. Its step scatters from glass to glass by 0.6 to 1.2 V, depending on the layer, so only the mean of many is a prediction. A state's shares are as the DFT code divides it among the atoms, and another division would give other shares.", "zero_of_the_shifts": "The blank only adds HfO₂ to HfO₂, which should shift nothing, yet its vacuum step lies 0.26 ± 0.05 V from that of the stack with no layer, for an unknown cause. So the zero of these shifts is unsure by about that much, and those from the blank were mostly more negative than the measured ones.", "threshold_shift_of_all_cells_V": {"mean": 0.101, "standard_error": 0.066, "cells": 125, "mean_from_the_stack_with_no_layer": 0.368}, "r2SCAN": {"vacuum_step_hafnia_less_silica_eV": -1.0, "slab_gap_eV": 3.732, "highest_filled_state_shares": {"O": 0.96, "Si": 0.0, "Hf": 0.03, "Al": 0.01, "Ta": 0.01}, "lowest_empty_state_shares": {"O": 0.37, "Si": 0.02, "Hf": 0.05, "Al": 0.01, "Ta": 0.55}, "threshold_shift_V": -0.644, "largest_force_left_eV_per_angstrom": 0.072, "dopants": {"Al": {"effective_coordination_number": 3.76, "oxygen_bond_angstrom": 1.755, "share_of_its_oxygens_on_Si": 0.4, "share_of_its_oxygens_on_Hf": 0.4}, "Ta": {"effective_coordination_number": 4.5, "oxygen_bond_angstrom": 1.907, "share_of_its_oxygens_on_Si": 0.28, "share_of_its_oxygens_on_Hf": 0.5}}, "Si_O_Si_bridges": 42, "oxygens_on_one_Si": 12, "O_O_bonds": 0}, "structure_from_the_learned_potentials": {"cell_angstrom": [10.5, 10.5, 29.0], "elements": "O Si Si O O Si Si O O Si O O Si O O O O O Si O O O O O O O O O Si O O Si O O O Si Si O O O Si O O O Si O O Si O O Si Si Si O Si O O O O Si O O Si Si Si O Si Si O O O O O O Hf O Hf Hf O O O O Hf Hf O Hf O O O O O O Hf Hf O O Hf Hf O O Hf O O Hf Hf O O O O Hf Hf O O Hf O O Hf O O O O O Hf O O Hf O Hf O Hf O O O O Hf O O O Hf O O O O Hf O O O Al O Ta O O O O O O O Ta Al Ta O O Ta O Al O O Al", "tags": "011101000001011010001111010101010000000011110111101000111001010111011001112211222121221112221211221122122221111211211122121212111222221211221121111111111111111111111111", "positions_angstrom": [[0.079, 10.281, 7.595], [6.796, 3.953, 14.772], [7.791, 5.332, 10.506], [0.806, 3.542, 9.738], [1.404, 2.57, 7.391], [6.672, 2.779, 9.014], [5.028, 10.358, 6.959], [2.867, 2.865, 5.281], [10.083, 4.404, 7.614], [9.795, 4.608, 6.003], [2.537, 8.238, 8.363], [7.483, 3.98, 9.701], [1.362, 2.436, 5.769], [8.482, 9.136, 8.833], [4.964, 0.416, 11.098], [9.0, 10.304, 5.435], [9.015, 5.19, 11.546], [5.268, 10.115, 8.538], [1.043, 3.939, 8.191], [8.203, 4.44, 5.652], [8.194, 6.63, 9.613], [2.223, 8.117, 16.83], [1.915, 1.989, 11.619], [0.648, 8.903, 10.097], [4.459, 1.349, 6.655], [6.145, 2.377, 14.982], [0.972, 0.906, 5.379], [6.424, 8.245, 10.544], [0.024, 10.211, 5.957], [1.967, 4.611, 11.731], [4.045, 9.175, 6.426], [4.68, 10.249, 12.526], [6.815, 3.069, 7.435], [0.403, 8.743, 5.436], [2.076, 5.134, 7.796], [9.358, 0.05, 8.647], [3.682, 5.298, 8.018], [0.218, 3.483, 5.242], [10.279, 6.094, 5.553], [7.656, 1.917, 5.316], [2.786, 5.73, 10.856], [1.215, 1.672, 14.134], [4.378, 8.702, 12.271], [3.354, 0.364, 13.155], [0.621, 7.326, 6.176], [3.824, 5.324, 9.643], [5.985, 10.356, 13.519], [5.537, 0.804, 9.677], [7.099, 1.34, 9.762], [2.228, 7.192, 5.965], [10.146, 9.739, 11.078], [4.264, 2.882, 6.127], [7.805, 0.562, 6.181], [8.265, 0.832, 7.726], [1.075, 3.319, 11.304], [5.076, 2.347, 9.269], [6.426, 5.652, 11.307], [6.435, 10.212, 6.176], [4.238, 3.925, 7.384], [9.255, 4.43, 12.951], [4.31, 6.599, 7.264], [1.608, 6.596, 10.149], [3.308, 7.849, 6.974], [2.478, 1.703, 13.159], [1.171, 7.77, 9.077], [9.791, 0.544, 10.1], [7.058, 3.302, 5.864], [7.996, 8.193, 10.038], [8.66, 1.344, 13.949], [5.545, 3.432, 5.247], [0.199, 7.421, 7.76], [10.232, 3.131, 12.336], [9.567, 7.276, 19.89], [9.26, 5.236, 18.139], [4.18, 3.782, 22.232], [0.298, 3.784, 23.706], [7.71, 0.111, 17.707], [3.128, 4.114, 18.187], [5.596, 5.536, 21.749], [3.066, 5.531, 21.944], [2.74, 0.28, 23.755], [9.572, 0.268, 20.212], [6.844, 2.031, 23.332], [0.278, 5.428, 19.518], [8.318, 5.532, 21.944], [6.845, 9.03, 23.332], [1.735, 3.971, 19.66], [4.676, 8.451, 15.432], [3.475, 2.932, 13.485], [7.99, 7.28, 23.756], [5.549, 3.784, 23.704], [5.593, 2.034, 21.747], [4.488, 1.974, 16.472], [1.595, 9.029, 23.334], [1.648, 5.63, 17.669], [6.995, 6.488, 19.04], [1.595, 5.53, 23.335], [4.182, 7.282, 22.233], [6.917, 8.912, 18.386], [4.207, 5.828, 18.22], [1.595, 2.031, 23.332], [0.299, 0.284, 23.706], [3.477, 0.431, 15.956], [9.432, 3.782, 22.232], [9.431, 7.283, 22.232], [0.298, 7.286, 23.708], [0.344, 2.035, 21.749], [3.326, 3.712, 16.105], [0.142, 2.05, 18.708], [3.571, 4.646, 14.372], [5.844, 5.078, 19.547], [3.067, 9.03, 21.944], [10.457, 3.918, 16.223], [8.46, 7.278, 17.946], [7.99, 0.28, 23.755], [3.187, 2.035, 18.312], [0.146, 9.151, 19.595], [4.286, 3.73, 20.151], [2.74, 7.278, 23.757], [3.066, 2.033, 21.943], [2.124, 5.898, 14.815], [8.317, 9.032, 21.944], [1.693, 1.754, 19.716], [2.741, 3.781, 23.758], [1.532, 7.362, 19.602], [9.43, 0.282, 22.231], [4.492, 0.321, 20.143], [5.5, 2.027, 19.439], [8.39, 2.155, 17.612], [4.18, 0.282, 22.231], [5.548, 0.286, 23.705], [0.346, 5.536, 21.75], [8.317, 2.033, 21.942], [5.548, 7.285, 23.708], [5.389, 9.092, 19.628], [0.345, 9.035, 21.748], [7.01, 3.46, 19.783], [9.933, 6.996, 16.387], [6.845, 5.53, 23.334], [5.595, 9.035, 21.749], [4.3, 7.449, 20.099], [7.263, 7.416, 16.206], [7.991, 3.78, 23.757], [8.833, 2.158, 19.632], [1.72, 10.291, 19.487], [7.272, 10.176, 15.676], [0.108, 10.365, 12.444], [7.09, 0.952, 14.389], [3.829, 6.227, 12.016], [5.538, 7.231, 11.899], [4.109, 8.907, 18.077], [5.736, 0.9, 17.602], [6.59, 7.506, 13.411], [7.19, 0.816, 19.587], [9.362, 9.264, 17.971], [5.525, 4.919, 14.467], [7.812, 3.915, 13.48], [0.477, 5.639, 15.746], [10.226, 1.316, 13.331], [2.943, 7.3, 18.383], [10.063, 5.31, 14.002], [9.592, 3.907, 20.244], [6.439, 8.5, 15.042], [7.607, 4.357, 16.064], [8.912, 3.803, 17.054], [8.87, 8.73, 11.311], [5.227, 3.487, 17.902], [3.474, 9.293, 16.44]]}, "structure_after_r2SCAN": {"cell_angstrom": [10.5, 10.5, 29.0], "elements": "O Si Si O O Si Si O O Si O O Si O O O O O Si O O O O O O O O O Si O O Si O O O Si Si O O O Si O O O Si O O Si O O Si Si Si O Si O O O O Si O O Si Si Si O Si Si O O O O O O Hf O Hf Hf O O O O Hf Hf O Hf O O O O O O Hf Hf O O Hf Hf O O Hf O O Hf Hf O O O O Hf Hf O O Hf O O Hf O O O O O Hf O O Hf O Hf O Hf O O O O Hf O O O Hf O O O O Hf O O O Al O Ta O O O O O O O Ta Al Ta O O Ta O Al O O Al", "tags": "011101000001011010001111010101010000000011110111101000111001010111011001112211222121221112221211221122122221111211211122121212111222221211221121111111111111111111111111", "positions_angstrom": [[0.079, 10.281, 7.595], [6.951, 4.007, 14.759], [7.879, 5.322, 10.509], [0.835, 3.538, 9.738], [1.404, 2.57, 7.391], [6.7, 2.782, 9.019], [5.028, 10.358, 6.959], [2.867, 2.865, 5.281], [10.083, 4.404, 7.614], [9.795, 4.608, 6.003], [2.537, 8.238, 8.363], [7.523, 3.984, 9.689], [1.362, 2.436, 5.769], [8.49, 9.136, 8.825], [5.02, 0.394, 11.091], [9.0, 10.304, 5.435], [9.148, 5.162, 11.49], [5.268, 10.115, 8.538], [1.043, 3.939, 8.191], [8.203, 4.44, 5.652], [8.266, 6.625, 9.611], [2.42, 8.143, 16.773], [2.028, 1.991, 11.594], [0.66, 8.892, 10.087], [4.459, 1.349, 6.655], [6.297, 2.442, 14.976], [0.972, 0.906, 5.379], [6.464, 8.224, 10.517], [0.024, 10.211, 5.957], [2.053, 4.609, 11.712], [4.045, 9.175, 6.426], [4.784, 10.257, 12.541], [6.815, 3.069, 7.435], [0.403, 8.743, 5.436], [2.076, 5.134, 7.796], [9.358, 0.05, 8.647], [3.682, 5.298, 8.018], [0.218, 3.483, 5.242], [10.279, 6.094, 5.553], [7.656, 1.917, 5.316], [2.849, 5.749, 10.86], [1.336, 1.685, 14.109], [4.498, 8.698, 12.339], [3.45, 0.37, 13.146], [0.621, 7.326, 6.176], [3.864, 5.335, 9.634], [6.107, 10.416, 13.502], [5.565, 0.803, 9.67], [7.127, 1.343, 9.762], [2.228, 7.192, 5.965], [10.182, 9.743, 11.075], [4.264, 2.882, 6.127], [7.805, 0.562, 6.181], [8.265, 0.832, 7.726], [1.173, 3.314, 11.291], [5.105, 2.349, 9.273], [6.54, 5.644, 11.349], [6.435, 10.212, 6.176], [4.238, 3.925, 7.384], [9.4, 4.46, 12.928], [4.31, 6.599, 7.264], [1.655, 6.601, 10.156], [3.308, 7.849, 6.974], [2.599, 1.722, 13.14], [1.18, 7.757, 9.078], [9.81, 0.54, 10.094], [7.058, 3.302, 5.864], [8.039, 8.182, 10.034], [8.775, 1.371, 13.898], [5.545, 3.432, 5.247], [0.199, 7.421, 7.76], [10.353, 3.138, 12.336], [9.729, 7.342, 19.833], [9.52, 5.274, 18.048], [4.344, 3.865, 22.199], [0.462, 3.868, 23.674], [7.883, 0.151, 17.694], [3.294, 4.18, 18.143], [5.76, 5.62, 21.716], [3.23, 5.615, 21.911], [2.904, 0.364, 23.722], [9.735, 0.342, 20.17], [7.008, 2.114, 23.3], [0.458, 5.484, 19.489], [8.481, 5.615, 21.912], [7.009, 9.113, 23.3], [1.912, 4.037, 19.629], [4.873, 8.492, 15.419], [3.607, 2.948, 13.447], [8.153, 7.363, 23.723], [5.713, 3.868, 23.671], [5.757, 2.118, 21.714], [4.639, 2.009, 16.48], [1.759, 9.112, 23.301], [1.826, 5.684, 17.628], [7.206, 6.432, 18.845], [1.759, 5.614, 23.302], [4.346, 7.365, 22.201], [7.107, 8.952, 18.412], [4.375, 5.888, 18.208], [1.759, 2.114, 23.3], [0.463, 0.368, 23.673], [3.67, 0.468, 15.892], [9.596, 3.865, 22.2], [9.595, 7.366, 22.2], [0.462, 7.369, 23.676], [0.508, 2.119, 21.716], [3.524, 3.767, 16.062], [0.311, 2.146, 18.692], [3.729, 4.67, 14.322], [6.012, 5.145, 19.515], [3.231, 9.114, 21.912], [10.637, 3.929, 16.122], [8.673, 7.331, 17.868], [8.154, 0.364, 23.722], [3.328, 2.105, 18.248], [0.308, 9.23, 19.561], [4.45, 3.791, 20.116], [2.904, 7.362, 23.724], [3.23, 2.116, 21.91], [2.277, 5.909, 14.763], [8.48, 9.115, 21.911], [1.863, 1.824, 19.688], [2.905, 3.864, 23.725], [1.697, 7.444, 19.557], [9.594, 0.366, 22.198], [4.618, 0.425, 20.117], [5.678, 2.104, 19.428], [8.556, 2.204, 17.582], [4.344, 0.366, 22.199], [5.712, 0.369, 23.672], [0.51, 5.619, 21.717], [8.481, 2.116, 21.91], [5.712, 7.368, 23.675], [5.536, 9.214, 19.587], [0.509, 9.118, 21.716], [7.177, 3.529, 19.764], [10.112, 7.069, 16.296], [7.009, 5.614, 23.301], [5.759, 9.118, 21.717], [4.485, 7.543, 20.052], [7.464, 7.518, 16.152], [8.155, 3.864, 23.724], [8.994, 2.238, 19.602], [1.879, 10.363, 19.426], [7.409, 10.256, 15.662], [0.19, 10.368, 12.422], [7.212, 1.014, 14.373], [3.908, 6.228, 12.016], [5.633, 7.228, 11.91], [4.267, 8.99, 18.043], [5.892, 0.94, 17.609], [6.76, 7.556, 13.359], [7.356, 0.876, 19.57], [9.544, 9.328, 17.92], [5.683, 4.97, 14.429], [7.959, 3.954, 13.464], [0.644, 5.673, 15.714], [10.347, 1.326, 13.314], [3.122, 7.366, 18.357], [10.218, 5.365, 13.945], [9.753, 3.992, 20.21], [6.621, 8.574, 14.984], [7.785, 4.41, 16.04], [9.109, 3.834, 16.995], [8.902, 8.74, 11.305], [5.391, 3.538, 17.88], [3.647, 9.336, 16.395]]}, "run_times": ["melt and quench of 2 cells with the learned potential PET-MAD, 64 runs (168 atoms): 2,241 to 5,120 s each on 4 vCPUs (AMD EPYC, Intel Xeon).", "r²SCAN relaxation, 128 runs (168 atoms): 85 to 1,260 s each on 16 vCPUs (AMD EPYC, Intel Xeon).", "HSE06 single point, 3 runs (168 atoms): 426 to 1,190 s each on 16 vCPUs (AMD EPYC, Intel Xeon)."]}